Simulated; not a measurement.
{"formula": "Cu3SbS4", "space_group": "Pmn2_1", "property": "point defect", "of": {"defect": "S vacancy", "site": ["S", "2a", 0, 0.1802, 0.6356]}, "method": {"name": "HSE06 supercell at one k-point, with the atoms held where r²SCAN left them after a search in PBEsol, and corrected for its size", "program": "VASP 6.6.1, with our DFT code for the band gap and the permittivities, and pydefect 0.10.1 for the correction", "known_error": "Seven anion vacancies' levels were 0.5 eV from measured ones on average; those tests had no host whose gap r²SCAN closes."}, "notes": ["VASP then ran HSE06 on one of the defect's structures and on the perfect cell, with the atoms held. Those are the states that were stable in r²SCAN or might become so, and the hybrid hasn't tested any other charge. The valence-band top is the perfect cell's highest level, moved by r²SCAN's step from its k-point to the true top, and the gap of 0.5 eV is HSE06's by our DFT code.", "The values leave out spin–orbit coupling.", "The remaining notes are on the crystal's structure and ground state.", "A real form can lie above another if it is made at high pressure or temperature. DFT can also misrank two forms, as r²SCAN puts rutile above anatase, and hcp Co above bcc.", "r²SCAN puts Cu's and Ag's filled d levels too high, so such a compound's gap is typically 0.6 to 1.1 eV too narrow, and can close."], "caution": "Some of these results are doubtful; see the notes after them.", "values": {"host_band_gap_eV": 0.47, "stable_charges": [0], "further_charges_may_be_stable": true, "transition_levels": []}, "structure": {"cell": {"a": 7.551, "b": 6.544, "c": 6.266}, "sites": [["Cu", "2a", 0, 0.1664, 0], ["Cu", "4b", 0.2514, 0.3316, 0.499], ["Sb", "2a", 0, 0.8333, 0.5026], ["S", "2a", 0, 0.1802, 0.6356], ["S", "2a", 0, 0.8324, 0.1145], ["S", "4b", 0.2388, 0.3428, 0.1352]], "relaxed_in": "r²SCAN", "starting_structure": "a calculated one from the Materials Project"}, "ground_state": {"method": "r²SCAN", "program": "our DFT code", "energy_above_hull_meV_per_atom": 21, "magnetic_order": "none"}, "notes_on_the_results": {"notes": ["Charges from +2 to 0 were calculated, in a supercell of 64 atoms whose images lie 11.8 Å apart. There, at one mean-value k-point, away from Γ, VASP relaxed eight defect structures with PBEsol, and then, with r²SCAN, the best at each charge that the defect held. A relaxation stops, often at its first step in the second functional, once it is predicted to gain under 4 meV more in the first or 8 meV in the second, and that gain is counted. One that runs out of steps may have up to 50 meV left. The size correction (after Kumagai and Oba) uses a static permittivity of 19 to 26 by axis, from our DFT code's perturbation theory with r²SCAN. That functional gives this crystal next to no gap, so the permittivity is a rough one, from a coarse k-mesh that avoids the points of high symmetry. Of three sites it is on the one that is lowest at a charge of +2, by 0.10 and 0.11 eV in PBEsol. Its other charges were started only there, and on another site its levels may differ.", "The defect is neutral at every Fermi level, with no level found in the gap. No positive state was found to be stable in the gap. No negative state was found to be stable in the gap.", "Counting from the valence-band top, the study from r²SCAN's energies, in the same gap, has no level in the gap.", "At a charge of 0, its 3 nearest Cu (at first 2.30 Å away) move about 0.6 Å outwards, and its nearest Sb (at first 2.42 Å away) moves about 0.4 Å inwards.", "No run was made at a negative charge, since the search stops where PBEsol shows no level of the defect's own for more electrons, so such a state isn't ruled out.", "In r²SCAN the crystal's bands meet or nearly do, so its step to the valence-band top is rough.", "The remaining notes are on the crystal's structure and ground state.", "Another structure of this formula, a measured one (COD 9011133) in space group I-42m, lies 7 meV per atom below the crystal."]}, "run_times": {"this_property": ["Our DFT code, r²SCAN single point (16 atoms, 36 k-points): 13 s on 4 vCPUs (AMD EPYC).", "Our DFT code, HSE06 single point with band energies, 2 runs (16 atoms, 54 k-points, bands at 4 k-points): 3.1 to 3.6 min each on 16 vCPUs (AMD EPYC).", "Our DFT code, HSE06 single point (16 atoms, 54 k-points): 1.7 min on 16 vCPUs (AMD EPYC).", "Our DFT code, r²SCAN single point with band energies (16 atoms, 64 k-points, bands at 4 k-points): 17 s on 4 vCPUs (AMD EPYC).", "Our DFT code, r²SCAN DFPT permittivity and Born charges with their ground state (16 atoms, 36 k-points): 4.6 min on 16 vCPUs (AMD EPYC).", "Our DFT code, r²SCAN DFPT Γ-point phonons with their ground state (16 atoms, 36 k-points): 47 min on 16 vCPUs (AMD EPYC).", "pydefect, finite-size charge corrections, 6 runs: 2 to 3 s each on 4 vCPUs, summing to 13 s.", "Its runs, timed or not, include those on the perfect crystal, and the semilocal search for the defect's structures."]}}